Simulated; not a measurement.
{"defect": "interstitial O", "place": "3.8 Å into the amorphous Al₂O₃ from interface 1, the Ga face, (0001), of Al₀.₂₅Ga₀.₇₅N under Al₂O₃", "stack": "Al₂O₃ on Al₀.₂₅Ga₀.₇₅N(0001)", "series": ["interstitial O in a stack of Al₂O₃ on Al₀.₂₅Ga₀.₇₅N(0001), by its depth at interface 1, the Ga face, (0001), of Al₀.₂₅Ga₀.₇₅N under Al₂O₃"], "model": "The clean cell has 285 atoms and is 11.5 × 11.5 Å in the plane. It repeats 13 Å of Al₀.₂₅Ga₀.₇₅N and 11 Å of amorphous Al₂O₃, with no vacuum. The cell is a periodic stack of 13 Å of Al₀.₂₅Ga₀.₇₅N(0001), at GaN's r²SCAN lattice in the plane, and 11 Å of amorphous Al₂O₃, of about 3.2 g/cm³. The alloy's Al atoms lie at random, while its band edges are those of an ordered crystal. The channel's two faces have 12 N–Al, 10 Ga–O, 4 Al–O, 3 N–H and 1 Ga–H bonds. The film has just enough oxygen to close every shell. The learned potentials NEP89 and PET-MAD melted the film and cooled it over about 110 ps, with restraints that kept the faces' chosen bonds, the layers and a small dipole, and hindered its crystallising. It was chosen from several such quenches for a clean gap and a weak field in the channel, in r²SCAN, as Al₂O₃ on GaN(0001), whose elements were then changed. r²SCAN made and undid 24 defects in it, to let it settle, and relaxed its atoms and its period. A real interface has many local structures, and this is only one model. The disorder of so small a cell leaves a built-in field of about 0.6 V/nm in the film, in HSE06, which shifts its levels with depth. The Al₂O₃ has partly ordered, following the crystal, with its O in five planes, so it is no true glass, though its band edges are taken as the glass's.", "method": "Plane-wave PAW DFT in our DFT code, with waves that fade out about a cutoff of 510 eV and end at 561, the one k-point (¼, ¼, ¼) and 0.01 eV of Gaussian smearing. The meta-GGA r²SCAN and the screened hybrid HSE06 each relaxed all the atoms, at a fixed lattice. The learned potential PET-MAD, which knows no charge, relaxed 76 starts near this site and proposed 32 forms. Rough neutral single points, and then the relaxed states' orbitals, suggested which charges could be stable with the Fermi level between about -0.5 and 4.9 eV on HSE06's scale below. No charge past ±4 was tried, nor past ±2 in a cell that differs from the clean one only by an O atom or an added H. r²SCAN relaxed the likeliest forms, and some that were built by rule, with the charge +2, +1, 0, −1 or −2. In each charge that it held, it also relaxed any new form among the lowest two that another learned potential found from those forms and 32 or more distortions. That search had two rounds, whose starts and forms are counted together, repeats included. The second had more and other distortions, and handed up to twice as many forms to r²SCAN. HSE06 relaxed the lowest of them and further starts, with the charge 0, −1 or −2. Each charge's lowest state was then solved again, in every functional, with a free spin and a search for lower electronic states. A charge counts only if it stays at the defect. Its periodic images are removed by this study's own solution of Komsa and Pasquarello's model, with a Gaussian charge and a fitted dipole between layers of calculated permittivity, lined up at the far atoms. As a check, HSE06 relaxed each state again in a cell of twice the area, without that search. A layer's band edges are calculated apart, in the same functional on a k-mesh, and lined up by the potential at its inner atoms. They are the bulk material's, and lack a thin layer's confinement, though a monolayer's are those of the lone sheet. A crystal's have r²SCAN's shift from spin–orbit coupling, which nothing else has, and a glass's lie in the tails of its bands. No energy has vibrations or temperature.", "known_errors": "Against 10 measured levels of dangling bonds at Si and SiC under SiO₂, HSE06 was 0.58 eV off on average (28% of the gap). That failed our check, as it did no better between like cases than predicting no change. On Si its +1/0 levels were on average 0.31 eV too low (28%), and its 0/−1 levels 0.13 eV too high (12%). On SiC those of a C adatom over a second-layer C, which may not be the measured centre, were 2.01 eV too high (62%). On the hollow site, which was tried afterwards, its +1/0 level was 0.43 eV too low (13%), and its 0/−1 level 0.92 eV too high (28%). Against 46 measured levels of main-group defects in bulk crystals, placed in the middle of such stacks' channels, HSE06 gave a value for 43, and was 0.13 eV off on average (7% of the gap). That missed our marks, but beat predicting no change between like cases. Against 24 measured levels of transition metals placed likewise, HSE06 was 0.18 eV off on average (13% of the gap). That passed our check. Against 9 measured levels in insulators, which are less surely assigned, HSE06 gave a value for 7, and was 0.54 eV off on average (8% of the insulator's calculated gap), mostly too low. That missed our marks, but beat predicting no change between like cases. Against 36 measured valence offsets at insulators, HSE06 was 0.73 eV off on average (36% of their size), mostly too low. That missed our marks, but beat predicting no change between like cases. HSE06's isotropic hyperfine couplings were a median of 22% from 9 measured ones. That missed our marks, but beat predicting no change between like cases. This stack's HSE06 barrier for holes from Al₀.₂₅Ga₀.₇₅N into amorphous Al₂O₃, at its (0001) face, is 0.77 eV (77%) under the median of 2 laboratories' measurements. This stack's HSE06 barrier for electrons from Al₀.₂₅Ga₀.₇₅N into amorphous Al₂O₃, at its (0001) face, is 0.64 eV (30%) under one laboratory's measurement. A 4×4 k-mesh moved r²SCAN's formation energies of seven defects by up to 0.03 eV (about 1%) in a stack on Si that is 12 Å wide, and a Si vacancy's by 0.18 eV (about 5%) in one of 11 Å. The search for forms had one round unless the method says two, and it can miss a lower one, above all in a glass. After one round, a harder search put some charge over 0.1 eV lower in r²SCAN in 18 of 70 random defects, by 0.55 eV on average (19% of those formation energies) and up to 1.3. After two, a third round did so in 8 of 50 others, by 0.47 eV on average (23% of those formation energies) and up to 1.0. A state with fewer than two unpaired electrons had our DFT code's light search for lower electronic states, and its standard one lowered none of 180 such states. In 139 defects, VASP's r²SCAN levels on the same structures differed by 0.02 eV on average (0.8% of the first layer's HSE06 gap).", "notes": ["In charge −2 the atoms ended in different forms in HSE06 and r²SCAN, so part of their difference is one of structure.", "The defect may have further levels in its own layer's wider gap, since a charge whose orbital lies in the bands of Al₀.₂₅Ga₀.₇₅N can't be kept on it here."], "conventions": "Edges, levels and orbitals count from each functional's own valence edge of Al₀.₂₅Ga₀.₇₅N, where that layer comes nearest to the defect. A formation energy has the Fermi level there, and exchanges atoms with O₂ molecules. Atoms keep their numbers in the clean stack. The near atoms' places count from the defect's centre, with z across the layers. Each is at its periodic image nearest that, so a bond may cross the cell's edge. An IAO charge is an atom's charge in our DFT code's intrinsic atomic orbitals. A distortion includes any shift of whole layers against each other, which so small a cell can exaggerate.", "band_edges_eV": {"HSE06": {"Al₀.₂₅Ga₀.₇₅N": {"valence": 0.0, "conduction": 3.71}, "amorphous Al₂O₃": {"valence": -0.53, "conduction": 4.91}}, "HISS": {"Al₀.₂₅Ga₀.₇₅N": {"valence": 0.0, "conduction": 4.6}, "amorphous Al₂O₃": {"valence": -0.74, "conduction": 5.77}}, "TASK": {"Al₀.₂₅Ga₀.₇₅N": {"valence": 0.0, "conduction": 3.67}, "amorphous Al₂O₃": {"valence": -0.38, "conduction": 5.74}}, "r²SCAN": {"Al₀.₂₅Ga₀.₇₅N": {"valence": 0.0, "conduction": 2.89}, "amorphous Al₂O₃": {"valence": -0.26, "conduction": 4.11}}, "G₀W₀ from HSE06, in the bulk crystal, on HSE06's scale, with no like correction to the defect's levels": {"known_error": "G₀W₀'s edges aren't shown to be better than the hybrids'. It has no vertex terms or vibrations, its gap of Si is 1.41 eV, or 26% over the 1.12 measured at room temperature, and a start from r²SCAN made seven crystals' gaps 6 to 15% narrower.", "Al₀.₂₅Ga₀.₇₅N": {"valence": -0.83, "conduction": 3.65}}}, "lowest held charges as the Fermi level rises through the gap of Al₀.₂₅Ga₀.₇₅N": {"HSE06": ["0", "−2"], "HISS": ["0", "−2"], "TASK": ["0", "−2"], "r²SCAN": ["0", "−1", "−2"]}, "charge_transition_levels": [{"charges": "0/−1", "eV": {"HSE06": 1.74, "HISS": 2.23, "TASK": 0.85, "r²SCAN": 0.9}, "against Al₀.₂₅Ga₀.₇₅N": {"in the gap": ["HSE06", "HISS", "TASK", "r²SCAN"]}, "in_HSE06": {"both_charges_can_be_the_lowest": false, "mass_weighted_distortion_angstrom_root_u": 3.5, "note": "The two charges differ in their bonds, so the distortion and any relaxation energy include that rebonding, which may have a barrier.", "from the edges of Al₀.₂₅Ga₀.₇₅N, eV": {"over_valence": 1.74, "under_conduction": 1.98}, "from the edges of amorphous Al₂O₃, eV": {"over_valence": 2.27, "under_conduction": 3.17}, "eV in a cell of twice the area": 1.73}}, {"charges": "0/−2", "eV": {"HSE06": 1.57, "HISS": 1.94, "TASK": 0.79, "r²SCAN": 0.91}, "against Al₀.₂₅Ga₀.₇₅N": {"in the gap": ["HSE06", "HISS", "TASK", "r²SCAN"]}, "in_HSE06": {"both_charges_can_be_the_lowest": true, "mass_weighted_distortion_angstrom_root_u": 10.0, "note": "The two charges differ in their bonds, so the distortion and any relaxation energy include that rebonding, which may have a barrier.", "from the edges of Al₀.₂₅Ga₀.₇₅N, eV": {"over_valence": 1.57, "under_conduction": 2.15}, "from the edges of amorphous Al₂O₃, eV": {"over_valence": 2.1, "under_conduction": 3.34}, "eV in a cell of twice the area": 1.59}}, {"charges": "−1/−2", "eV": {"HSE06": 1.4, "HISS": 1.64, "TASK": 0.74, "r²SCAN": 0.91}, "against Al₀.₂₅Ga₀.₇₅N": {"in the gap": ["HSE06", "HISS", "TASK", "r²SCAN"]}, "in_HSE06": {"both_charges_can_be_the_lowest": false, "mass_weighted_distortion_angstrom_root_u": 8.1, "note": "The two charges differ in their bonds, so the distortion and any relaxation energy include that rebonding, which may have a barrier.", "from the edges of Al₀.₂₅Ga₀.₇₅N, eV": {"over_valence": 1.4, "under_conduction": 2.32}, "from the edges of amorphous Al₂O₃, eV": {"over_valence": 1.93, "under_conduction": 3.51}, "at the fixed atoms of charge −1": {"vertical_level_eV": 3.77, "relaxation_energy_eV": 2.38}, "eV in a cell of twice the area": 1.45}}], "U = E(q+1) + E(q−1) − 2E(q), in eV, by q": {"−1": {"HSE06": -0.34, "HISS": -0.59, "TASK": -0.11, "r²SCAN": 0.01}}, "charge_states": [{"charge": "0", "formation_energy_eV": {"HSE06": 0.51, "HISS": 0.44, "r²SCAN": 0.41}, "in_HSE06": {"net_spin_moment_mu_B": 0, "atoms": [{"atom": "O286", "bonds_angstrom": {"O217": 1.456, "Al178": 1.979, "Al276": 2.004}, "bond_angles_degrees": [103.7, 109.4, 133.2], "iao_charge": -0.43}], "new_bonds_angstrom": {"Al178–O286": 1.98, "O217–O286": 1.46, "Al276–O286": 2.0}, "largest_move_of_a_host_atom_angstrom": {"within 5 Å": 0.29, "beyond": 0.08}, "included_correction_for_periodic_images_eV": 0.0, "near_atoms_angstrom": {"O286": [0.0, 0.0, 0.0], "O217": [0.39, -1.1, 0.88], "Al178": [0.44, 1.72, 0.87], "Al276": [0.31, -0.73, -1.84], "Al174": [2.13, -0.83, 0.53], "O234": [-0.91, -1.93, -1.24], "O207": [2.12, 0.87, 0.99], "O170": [-1.24, 1.62, 1.53], "O206": [2.01, -1.1, -1.19], "O197": [0.24, 2.48, -0.7], "Al262": [-2.36, 0.29, 1.08], "O267": [-2.5, 0.38, -0.82], "Al209": [-0.7, -2.56, 0.46], "O233": [-2.13, -1.48, 1.04], "O154": [-0.29, 0.72, -2.74], "Al275": [-1.38, 2.07, -1.89], "Al189": [-2.68, -1.49, -1.02]}}, "change of HSE06's formation energy in a cell of twice the area, eV": -0.01, "higher_forms_without_the_electronic_search": {"HSE06": [{"eV_higher": 0.14, "net_spin_moment_mu_B": 0, "new_bonds_angstrom": {"Al178–O286": 1.87, "O217–O286": 1.43, "Al262–O286": 1.98}, "broken_bonds_angstrom": {"Al196–O234": 2.57}}], "r²SCAN": [{"eV_higher": 0.13, "net_spin_moment_mu_B": 0, "new_bonds_angstrom": {"Al178–O286": 1.88, "O217–O286": 1.47, "Al262–O286": 1.97}, "broken_bonds_angstrom": {"Al196–O234": 2.57}}, {"eV_higher": 0.36, "net_spin_moment_mu_B": 0, "new_bonds_angstrom": {"Al178–O286": 1.88, "O197–O286": 1.5, "Al275–O286": 1.94}, "broken_bonds_angstrom": {"O197–Al275": 2.93}}, {"eV_higher": 0.69, "net_spin_moment_mu_B": 0, "new_bonds_angstrom": {"O267–O286": 1.45, "Al275–O286": 1.86, "Al276–O286": 2.0}, "broken_bonds_angstrom": {"O267–Al275": 2.68}}, {"eV_higher": 1.25, "net_spin_moment_mu_B": 0, "new_bonds_angstrom": {"Al178–O286": 2.05, "O267–O286": 1.49, "Al276–O286": 1.9}, "broken_bonds_angstrom": {"Al189–O267": 2.33, "Al211–O267": 2.87}}]}}, {"charge": "−1", "formation_energy_eV": {"HSE06": 2.24, "HISS": 2.67, "r²SCAN": 1.32}, "in_HSE06": {"net_spin_moment_mu_B": 1, "atoms": [{"atom": "O286", "bonds_angstrom": {"Al276": 1.845, "Al178": 1.85, "Al174": 2.078}, "bond_angles_degrees": [91.3, 94.1, 144.6], "iao_charge": -0.71}, {"atom": "O217", "bonds_angstrom": {"Al174": 1.743, "Al209": 1.755}, "bond_angles_degrees": [121.9], "iao_charge": -0.69, "iao_charge_in_the_clean_stack": -0.96}], "new_bonds_angstrom": {"Al174–O286": 2.08, "Al178–O286": 1.85, "Al276–O286": 1.84}, "largest_move_of_a_host_atom_angstrom": {"within 5 Å": 0.42, "beyond": 0.09}, "hirshfeld_spins": {"O217": 0.48, "O286": 0.42}, "hyperfine_couplings_MHz": [{"atom": "O286", "isotope": "O-17", "isotropic": -89.0, "principal_values": [-242.5, -12.7, -11.9]}, {"atom": "O217", "isotope": "O-17", "isotropic": -59.6, "principal_values": [-233.5, 26.4, 28.2]}, {"atom": "O197", "isotope": "O-17", "isotropic": -12.1, "principal_values": [-21.9, -7.2, -7.1]}, {"atom": "Al209", "isotope": "Al-27", "isotropic": -17.1, "principal_values": [-18.7, -17.2, -15.4]}], "localised_orbitals": [{"eV": 3.07, "spin": "down", "filling": 0.0, "share_on_the_near_atoms": 0.94, "largest_shares": {"O217": 0.46, "O286": 0.39}}], "included_correction_for_periodic_images_eV": 0.11, "near_atoms_angstrom": {"O286": [0.12, 0.14, -0.13], "Al276": [0.3, -0.68, -1.78], "Al178": [0.44, 1.69, 0.82], "O217": [0.33, -1.38, 1.31], "Al174": [1.81, -0.83, 0.59], "O234": [-0.9, -1.94, -1.19], "O207": [2.12, 0.86, 1.07], "O170": [-1.24, 1.61, 1.51], "O206": [2.0, -1.18, -1.13], "Al262": [-2.34, 0.27, 1.09], "O267": [-2.5, 0.36, -0.81], "O197": [0.26, 2.57, -0.7], "Al209": [-0.7, -2.57, 0.52], "O233": [-2.2, -1.51, 1.03], "O154": [-0.28, 0.75, -2.75], "Al275": [-1.33, 2.09, -1.89], "Al189": [-2.68, -1.51, -0.99]}}, "change of HSE06's formation energy in a cell of twice the area, eV": -0.02, "higher_forms_without_the_electronic_search": {"HSE06": [{"eV_higher": 0.18, "net_spin_moment_mu_B": 1, "new_bonds_angstrom": {"Al178–O286": 1.86, "Al275–O286": 1.98, "Al276–O286": 1.98}, "broken_bonds_angstrom": {"O197–Al275": 3.06}}], "r²SCAN": [{"eV_higher": 0.12, "net_spin_moment_mu_B": 1, "new_bonds_angstrom": {"Al178–O286": 1.87, "Al275–O286": 1.99, "Al276–O286": 1.97}, "broken_bonds_angstrom": {"O197–Al275": 3.09}}]}}, {"charge": "−2", "formation_energy_eV": {"HSE06": 3.64, "HISS": 4.31, "r²SCAN": 2.23}, "in_HSE06": {"net_spin_moment_mu_B": 0, "atoms": [{"atom": "O286", "bonds_angstrom": {"Al178": 1.7, "Al276": 1.756, "Al174": 1.939}, "bond_angles_degrees": [96.0, 99.0, 139.0], "iao_charge": -0.95}, {"atom": "Al178", "bonds_angstrom": {"O286": 1.7, "O197": 1.715, "O170": 1.786, "O207": 1.847}, "bond_angles_degrees": [87.8, 99.7, 101.8, 108.8, 120.8, 127.1], "iao_charge": 1.38, "iao_charge_in_the_clean_stack": 1.37}, {"atom": "O281", "bonds_angstrom": {"Al248": 1.743, "Al273": 1.788, "Al194": 1.917}, "bond_angles_degrees": [100.4, 103.4, 135.8], "iao_charge": -0.93, "iao_charge_in_the_clean_stack": -0.9}, {"atom": "Al220", "bonds_angstrom": {"O242": 1.795, "O254": 1.817, "N5": 1.901, "O269": 1.906}, "bond_angles_degrees": [94.9, 102.0, 102.8, 109.1, 120.0, 125.3], "iao_charge": 1.29, "iao_charge_in_the_clean_stack": 1.26}, {"atom": "O282", "bonds_angstrom": {"Al240": 1.755, "Al273": 1.81, "Al195": 1.856}, "bond_angles_degrees": [98.5, 114.5, 133.9], "iao_charge": -0.91, "iao_charge_in_the_clean_stack": -0.88}, {"atom": "O267", "bonds_angstrom": {"Al211": 1.881, "Al189": 1.888, "Al262": 1.915}, "bond_angles_degrees": [87.4, 92.4, 143.2], "iao_charge": -0.88, "iao_charge_in_the_clean_stack": -0.86}, {"atom": "Al275", "bonds_angstrom": {"O165": 1.884, "O151": 1.887, "O176": 1.898, "O154": 1.93, "O197": 1.987}, "iao_charge": 1.31, "iao_charge_in_the_clean_stack": 1.29}], "new_bonds_angstrom": {"Al174–O286": 1.94, "Al178–O286": 1.7, "Al194–O281": 1.92, "Al195–O217": 2.05, "Al276–O286": 1.76}, "broken_bonds_angstrom": {"Al178–O281": 3.14, "Al220–O282": 2.64, "O267–Al275": 2.45}, "largest_move_of_a_host_atom_angstrom": {"within 5 Å": 0.8, "beyond": 0.31}, "included_correction_for_periodic_images_eV": 0.35, "near_atoms_angstrom": {"O286": [0.06, 0.03, -0.21], "Al178": [0.24, 1.55, 0.52], "Al174": [1.53, -0.82, 0.72], "Al276": [0.26, -0.71, -1.79], "O217": [0.2, -1.46, 1.76], "O207": [1.87, 0.97, 1.16], "O206": [1.93, -1.21, -1.02], "O234": [-0.93, -2.02, -1.17], "O170": [-1.3, 1.64, 1.42], "Al262": [-2.43, 0.23, 1.1], "Al209": [-0.68, -2.53, 0.63], "O267": [-2.58, 0.32, -0.81], "O197": [0.15, 2.61, -0.83], "O154": [-0.34, 0.74, -2.8], "O233": [-2.25, -1.57, 0.96], "Al275": [-1.4, 2.12, -1.97], "Al189": [-2.71, -1.56, -0.97], "Al195": [-0.55, -0.77, 3.53], "O282": [-0.37, 1.06, 3.82], "O176": [-2.57, 2.98, -0.75], "Al240": [-1.65, 2.03, 3.12], "Al273": [1.43, 1.16, 3.8], "Al211": [-3.83, 0.44, -2.21], "O281": [1.44, 2.82, 3.13], "O165": [-2.94, 1.77, -2.99], "O151": [-0.8, 3.66, -2.88], "Al248": [0.58, 4.3, 3.45], "Al194": [3.28, 3.3, 3.41], "O242": [1.42, 1.45, 5.64], "O269": [-1.81, 2.01, 5.8], "Al220": [0.02, 2.51, 5.99], "O254": [0.58, 4.14, 5.41], "N5": [-0.01, 2.51, 7.89]}}, "change of HSE06's formation energy in a cell of twice the area, eV": 0.03, "higher_forms_without_the_electronic_search": {"r²SCAN": [{"eV_higher": 0.04, "net_spin_moment_mu_B": 0, "new_bonds_angstrom": {"Al174–O286": 1.94, "Al178–O286": 1.7, "Al194–O281": 1.92, "Al195–O217": 2.05, "Al276–O286": 1.76}, "broken_bonds_angstrom": {"Al178–O281": 3.12, "Al220–O282": 2.63, "O267–Al275": 2.44}}, {"eV_higher": 0.27, "net_spin_moment_mu_B": 0, "new_bonds_angstrom": {"Al174–O286": 1.93, "Al178–O286": 1.79, "Al276–O286": 1.78}}, {"eV_higher": 0.42, "net_spin_moment_mu_B": 0, "new_bonds_angstrom": {"O153–Al214": 2.0, "Al178–O286": 1.72, "Al194–O281": 1.91, "Al195–O217": 2.17, "Al196–O225": 1.77, "Al275–O286": 1.87, "Al276–O286": 1.85}, "broken_bonds_angstrom": {"O153–Al196": 3.4, "Al178–O281": 3.09, "Al196–O234": 2.94, "O197–Al275": 3.29, "Al220–O282": 2.61, "O225–Al252": 2.6}}, {"eV_higher": 0.61, "net_spin_moment_mu_B": 0, "new_bonds_angstrom": {"Al178–O286": 1.81, "Al275–O286": 2.0, "Al276–O286": 1.79}, "broken_bonds_angstrom": {"O267–Al275": 2.57}}]}}], "to_add_to_HSE06's_formation_energies_eV": {"with O from amorphous Al₂O₃ that is in equilibrium with the element Al": 5.0}, "charges_tried_and_not_held": {"r²SCAN": {"+2": "a hole lay in the stack's own filled states, wholly or in part"}}, "agreement_of_the_functionals": {"formation_energies_of_one_sign": "3 of 3"}, "run_times": ["r²SCAN relaxation in our DFT code, 9 runs (285 to 286 atoms): 55 to 1,305 s each on 16 vCPUs (AMD EPYC, Intel Xeon, Intel Xeon 6975P-C).", "search of the defect's forms with the learned potential PET-MAD, 2 runs (286 atoms): 394 to 972 s each on 16 vCPUs (AMD EPYC, Intel Xeon).", "r²SCAN single point with a search for lower states in our DFT code (285 atoms): 111 s on 16 vCPUs (AMD EPYC).", "r²SCAN rough single points on the proposed forms in our DFT code, 8 runs (286 atoms): 140 to 365 s each on 16 vCPUs (AMD EPYC 9755, Intel Xeon, Intel Xeon 6975P-C, Intel Xeon Platinum 8375C).", "r²SCAN relaxation in our DFT code, 14 runs (285 to 286 atoms): 11 to 23 s each on one H100.", "relaxations with a learned potential, and not DFT, 6 runs (286 atoms): 6 to 16 s each on one shared H100.", "r²SCAN single point with a search for lower states in our DFT code, 3 runs (286 atoms): 12 to 15 s each on one H100.", "HSE06 relaxation in our DFT code (285 atoms): 322 s on 16 vCPUs (AMD EPYC).", "HSE06 single point with a search for lower states in our DFT code (285 atoms): 36 s on one H200.", "HSE06 relaxation in our DFT code, 10 runs (286 to 571 atoms): 16 to 81 s each on one H100.", "HSE06 single point with a search for lower states in our DFT code, 5 runs (286 atoms): 36 to 116 s each on one H100.", "HISS single point with a search for lower states in our DFT code, 3 runs (286 atoms): 51 to 58 s each on one H100.", "HISS single point with a search for lower states in our DFT code (285 atoms): 59 s on one H200.", "TASK single point with a search for lower states in our DFT code, 3 runs (286 atoms): 12 to 15 s each on one H100.", "TASK single point with a search for lower states in our DFT code (285 atoms): 141 s on 16 vCPUs (AMD EPYC).", "HSE06 relaxation in our DFT code (570 atoms): 31 s on one H200."]}